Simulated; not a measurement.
{"series": "Capture at the levels of N_O–Sr_Hf in Hf₀.₅Zr₀.₅O₂ in hafnia's polar orthorhombic form, with Hf and Zr in alternate (001) planes", "what_changes": "the charge", "about": "These values are gathered from the members' own records, and the series may have further members that aren't given here. A pair of members is compared in the methods that have both. The methods disagree on it if two put it in opposite orders, each by more than any stated margin, and it's otherwise too close to tell if one is within that margin. Signs are counted likewise. A percentage is null where the mean size is within the margin. Agreement between methods doesn't show that they're right.", "quantities": [{"quantity": "the level above the valence band, in eV", "methods_and_checks": ["DFT, in supercells of 120 to 224 sites, with the screened hybrid HSE06, r²SCAN with 1/ε∞ of exact exchange (DD-r²SCAN), the middle-range hybrid HISS and plain r²SCAN. Each has its own band edges and its own curves, along the line between the two charges' minima. A small v is a vacancy. HSE06's levels passed their lab check, missing 55 measured ones, mostly in Si, Ge and GaN, by 0.13 eV on average (10% of the gap), while HISS's and r²SCAN's failed it. HSE06's differences within a host missed by 0.14 eV, nearly their own mean size, its only three in oxides were about 0.4 eV too shallow, and no gate oxide or silicon nitride was checked."], "members": [{"member": "(+2/+1)", "note": "It lies on site 2 of O's 4 kinds (2 Hf and 1 Zr at a mean 2.11 Å in the crystal). Its own record has further notes. In N_O–Sr_Hf(+2), N has left its site. In N_O–Sr_Hf(+1), N has left its site.", "HSE06": 1.62, "DD-r²SCAN": 1.96, "HISS": 2.15, "r²SCAN": 0.82}, {"member": "(0/-1)", "note": "It lies on site 2 of O's 4 kinds (2 Hf and 1 Zr at a mean 2.11 Å in the crystal). Its own record has further notes.", "HSE06": 2.26, "DD-r²SCAN": 2.64, "HISS": 2.89, "r²SCAN": 1.43}, {"member": "(-2/-3)", "note": "It lies on site 4 of O's 4 kinds (2 Hf and 2 Zr at a mean 2.19 Å in the crystal). -2 is never the stable charge. Its own record has further notes.", "HSE06": 2.54, "DD-r²SCAN": 3.01, "HISS": 3.27, "r²SCAN": 1.82}], "agreement": {"margin": 0.03, "all methods": {"on_each_member's_sign": {"disagree": 0}, "on_each_pair's_order": {"disagree": 0}}, "DD-r²SCAN against HSE06": {"on_each_member's_sign": {"disagree": 0}, "on_each_pair's_order": {"disagree": 0}, "mean_difference": 0.397, "mean_absolute_difference_as_percent_of_the_mean_size": 18.5, "mean_absolute_difference_in_changes_between_members_as_percent_of_their_mean_size": 14.1}, "HISS against HSE06": {"on_each_member's_sign": {"disagree": 0}, "on_each_pair's_order": {"disagree": 0}, "mean_difference": 0.63, "mean_absolute_difference_as_percent_of_the_mean_size": 29.4, "mean_absolute_difference_in_changes_between_members_as_percent_of_their_mean_size": 21.7}, "r²SCAN against HSE06": {"on_each_member's_sign": {"disagree": 0}, "on_each_pair's_order": {"disagree": 0}, "mean_difference": -0.783, "mean_absolute_difference_as_percent_of_the_mean_size": 36.6, "mean_absolute_difference_in_changes_between_members_as_percent_of_their_mean_size": 12.0}}}, {"quantity": "the mean of the two charges' relaxation energies, in eV", "methods_and_checks": ["DFT, in supercells of 120 to 224 sites, with the screened hybrid HSE06, r²SCAN with 1/ε∞ of exact exchange (DD-r²SCAN), the middle-range hybrid HISS and plain r²SCAN. Each has its own band edges and its own curves, along the line between the two charges' minima. A small v is a vacancy. These missed their lab check: 20 in HSE06, mostly in GaN, were too large by 0.17 eV on average (53% of their mean), as an offset and not a factor, though changes within a host were good to 28%."], "members": [{"member": "(+2/+1)", "note": "It lies on site 2 of O's 4 kinds (2 Hf and 1 Zr at a mean 2.11 Å in the crystal). Its own record has further notes. In N_O–Sr_Hf(+2), N has left its site. In N_O–Sr_Hf(+1), N has left its site. r²SCAN's rests on an extended curve.", "HSE06": 1.41, "DD-r²SCAN": 1.45, "HISS": 1.52, "r²SCAN": 1.27}, {"member": "(0/-1)", "note": "It lies on site 2 of O's 4 kinds (2 Hf and 1 Zr at a mean 2.11 Å in the crystal). Its own record has further notes.", "HSE06": 1.38, "DD-r²SCAN": 1.42, "HISS": 1.48, "r²SCAN": 1.26}, {"member": "(-2/-3)", "note": "It lies on site 4 of O's 4 kinds (2 Hf and 2 Zr at a mean 2.19 Å in the crystal). -2 is never the stable charge. Its own record has further notes.", "HSE06": 1.12, "DD-r²SCAN": 1.16, "HISS": 1.23, "r²SCAN": 1.02}], "agreement": {"margin": 0.03, "all methods": {"on_each_member's_sign": {"disagree": 0}, "on_each_pair's_order": {"disagree": 0}}, "DD-r²SCAN against HSE06": {"on_each_member's_sign": {"disagree": 0}, "on_each_pair's_order": {"disagree": 0}, "mean_difference": 0.04, "mean_absolute_difference_as_percent_of_the_mean_size": 3.1, "mean_absolute_difference_in_changes_between_members_as_percent_of_their_mean_size": 0.0}, "HISS against HSE06": {"on_each_member's_sign": {"disagree": 0}, "on_each_pair's_order": {"disagree": 0}, "mean_difference": 0.107, "mean_absolute_difference_as_percent_of_the_mean_size": 8.2, "mean_absolute_difference_in_changes_between_members_as_percent_of_their_mean_size": 3.4}, "r²SCAN against HSE06": {"on_each_member's_sign": {"disagree": 0}, "on_each_pair's_order": {"disagree": 0}, "mean_difference": -0.12, "mean_absolute_difference_as_percent_of_the_mean_size": 9.2, "mean_absolute_difference_in_changes_between_members_as_percent_of_their_mean_size": 13.8}}}, {"quantity": "the classical barrier to capturing an electron, in eV, where the level is in the gap and the curves give one under 2.5", "methods_and_checks": ["DFT, in supercells of 120 to 224 sites, with the screened hybrid HSE06, r²SCAN with 1/ε∞ of exact exchange (DD-r²SCAN), the middle-range hybrid HISS and plain r²SCAN. Each has its own band edges and its own curves, along the line between the two charges' minima. A small v is a vacancy. These missed their lab check: half of 16 in HSE06 were 0.12 to 2.3 eV where the measured activation energy is under 0.09, so a high one doesn't show that the real capture is slow."], "members": [{"member": "(+2/+1)", "note": "It lies on site 2 of O's 4 kinds (2 Hf and 1 Zr at a mean 2.11 Å in the crystal). Its own record has further notes. In N_O–Sr_Hf(+2), N has left its site. In N_O–Sr_Hf(+1), N has left its site."}, {"member": "(0/-1)", "note": "It lies on site 2 of O's 4 kinds (2 Hf and 1 Zr at a mean 2.11 Å in the crystal). Its own record has further notes."}, {"member": "(-2/-3)", "note": "It lies on site 4 of O's 4 kinds (2 Hf and 2 Zr at a mean 2.19 Å in the crystal). -2 is never the stable charge. Its own record has further notes."}]}, {"quantity": "the classical barrier to capturing a hole, in eV, where the level is in the gap and the curves give one under 2.5", "methods_and_checks": ["DFT, in supercells of 120 to 224 sites, with the screened hybrid HSE06, r²SCAN with 1/ε∞ of exact exchange (DD-r²SCAN), the middle-range hybrid HISS and plain r²SCAN. Each has its own band edges and its own curves, along the line between the two charges' minima. A small v is a vacancy. These missed their lab check: half of 16 in HSE06 were 0.12 to 2.3 eV where the measured activation energy is under 0.09, so a high one doesn't show that the real capture is slow."], "members": [{"member": "(+2/+1)", "note": "It lies on site 2 of O's 4 kinds (2 Hf and 1 Zr at a mean 2.11 Å in the crystal). Its own record has further notes. In N_O–Sr_Hf(+2), N has left its site. In N_O–Sr_Hf(+1), N has left its site. HSE06's and r²SCAN's rest on an extended curve.", "HSE06": 0.01, "DD-r²SCAN": 0.05, "HISS": 0.07, "r²SCAN": 0.04}, {"member": "(0/-1)", "note": "It lies on site 2 of O's 4 kinds (2 Hf and 1 Zr at a mean 2.11 Å in the crystal). Its own record has further notes. DD-r²SCAN's and r²SCAN's rest on an extended curve.", "r²SCAN": 0.01}, {"member": "(-2/-3)", "note": "It lies on site 4 of O's 4 kinds (2 Hf and 2 Zr at a mean 2.19 Å in the crystal). -2 is never the stable charge. Its own record has further notes. HSE06's and HISS's rest on an extended curve."}]}]}